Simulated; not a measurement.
{"material": "amorphous SiO₂/largely crystalline HfO₂ with an oxide layer of 75% V and 25% Ta", "family": "dipole layers between amorphous silica and largely crystalline hafnia", "design": {"dopant": "Ta", "codopant": "V", "share": 75}, "added_cations_1e14_per_cm2": {"Ta": 1.81, "V": 5.44}, "method": "Learned potentials made this structure. NEP89 quenched the two films, and PET-MAD relaxed them, and then, with every mass set to 25 u, melted the middle of the stack at 5000 K, held it at 3200 K for 4.5 ps, cooled it to 1400 K in 9 ps and then to 100 K, and relaxed it. r²SCAN at 500 eV (PAW, Γ point, dipole correction) then relaxed it for up to 12 steps, towards 0.12 eV/Å. Atoms tagged 0 stayed where the potentials put them, and those tagged 2 moved as one body. The undoped stacks' and crystalline oxides' values were calculated beforehand in the DFT code, with the same PAW files. A threshold shift is the vacuum step of a blank, which is the same stack with a layer of HfO₂, less this stack's.", "check_against_measurements": "This method missed its check: for six elements, differences between mean shifts were 0.32 V off, where 0.25 was allowed and predicting no change gives 0.44. That supports a large change's direction, and not its size. The other quantities are unchecked. No measured shift was compared for V.", "limits": "There is no silicon channel, gate metal or fixed charge, and the layer was put at the interface by hand. The potentials have no explicit long-range electrostatics. PET-MAD's energies favour large dipoles more than r²SCAN's do, so it probably exaggerates differences between layers. The slab's free faces can set its gap. The melt's height is fixed by an assumed volume for each oxide, which the added thickness mostly repeats.", "note": "This is one small glass. Its step scatters from glass to glass by 0.6 to 1.2 V, depending on the layer, so only the mean of many is a prediction. A state's shares are as the DFT code divides it among the atoms, and another division would give other shares.", "zero_of_the_shifts": "The blank only adds HfO₂ to HfO₂, which should shift nothing, yet its vacuum step lies 0.26 ± 0.05 V from that of the stack with no layer, for an unknown cause. So the zero of these shifts is unsure by about that much, and those from the blank were mostly more negative than the measured ones.", "threshold_shift_of_all_cells_V": {"mean": -0.383, "standard_error": 0.068, "cells": 124, "mean_from_the_stack_with_no_layer": -0.123}, "r2SCAN": {"vacuum_step_hafnia_less_silica_eV": -1.013, "slab_gap_eV": 1.924, "highest_filled_state_shares": {"O": 0.94, "Si": 0.0, "Hf": 0.06, "Ta": 0.0, "V": 0.0}, "lowest_empty_state_shares": {"O": 0.24, "Si": 0.01, "Hf": 0.0, "Ta": 0.01, "V": 0.74}, "threshold_shift_V": 0.047, "largest_force_left_eV_per_angstrom": 0.117, "dopants": {"Ta": {"effective_coordination_number": 5.02, "oxygen_bond_angstrom": 1.929, "share_of_its_oxygens_on_Si": 0.1, "share_of_its_oxygens_on_Hf": 0.7}, "V": {"effective_coordination_number": 3.81, "oxygen_bond_angstrom": 1.709, "share_of_its_oxygens_on_Si": 0.36, "share_of_its_oxygens_on_Hf": 0.27}}, "Si_O_Si_bridges": 43, "oxygens_on_one_Si": 10, "O_O_bonds": 0}, "HSE06_on_that_structure": {"vacuum_step_hafnia_less_silica_eV": -1.081, "slab_gap_eV": 3.127}, "structure_from_the_learned_potentials": {"cell_angstrom": [10.5, 10.5, 30.0], "elements": "O Si Si Si O O O Si O O O O O O O Si O O Si Si O O Si O O Si O O Si O Si O Si O Si O O O Si O O O O O Si Si O O O Si O O O O Si O O Si O O O O O Si O Si O Si Si Si O O O O Hf O O O Hf Hf O Hf O Hf Hf O O Hf O O O O Hf O O O O Hf Hf O O O Hf O O Hf O O O O Hf O Hf Hf O O Hf Hf Hf O O O O O O O O O Hf O O Hf Hf Hf Hf O O O O Hf O O O O O O Ta O O O O O O O O Ta O O V V V O O O O O O V V O O V", "tags": "0001010110010101001110110111000101111000000100001001010101111010110001011212121111122222121211121222222211212221121212112122121111212212112221111111111111111111111111111111", "positions_angstrom": [[7.743, 0.365, 5.6], [9.655, 6.299, 8.219], [7.18, 1.645, 6.475], [8.299, 5.872, 10.861], [1.966, 5.513, 5.802], [2.71, 3.882, 9.761], [10.245, 7.582, 7.434], [2.666, 9.51, 10.332], [2.542, 8.103, 11.188], [6.762, 8.245, 5.405], [7.498, 1.3, 8.053], [8.197, 6.616, 12.309], [8.402, 5.485, 7.568], [3.718, 8.664, 13.549], [0.429, 5.288, 8.14], [9.298, 2.924, 11.422], [3.124, 0.401, 6.826], [3.268, 7.054, 7.564], [8.336, 5.884, 13.761], [2.905, 4.331, 11.288], [6.743, 5.637, 10.49], [9.973, 4.476, 5.848], [5.287, 6.102, 10.983], [5.195, 7.369, 11.974], [5.882, 6.712, 7.393], [8.464, 3.036, 14.25], [7.875, 10.325, 12.588], [7.207, 10.057, 10.142], [1.796, 0.036, 7.696], [5.55, 1.588, 6.275], [4.544, 6.226, 8.151], [4.199, 9.738, 10.966], [3.195, 3.532, 8.243], [9.141, 6.671, 9.724], [3.967, 9.602, 14.834], [9.451, 2.697, 13.012], [3.485, 2.581, 15.247], [1.057, 1.199, 8.591], [6.973, 10.341, 8.602], [4.412, 6.795, 5.266], [4.245, 4.676, 7.768], [9.366, 8.758, 5.414], [4.045, 2.17, 8.351], [4.414, 4.88, 11.563], [7.913, 9.271, 5.994], [8.308, 4.665, 6.171], [7.144, 5.593, 5.367], [2.264, 9.379, 8.742], [9.334, 3.179, 15.59], [2.872, 6.86, 5.986], [5.365, 10.351, 8.244], [4.522, 6.614, 9.675], [7.734, 9.245, 7.643], [1.778, 0.25, 10.899], [6.051, 6.814, 5.781], [9.744, 0.047, 10.469], [7.751, 3.126, 6.145], [8.255, 0.325, 11.096], [9.125, 3.246, 18.398], [1.93, 7.391, 17.243], [7.676, 4.395, 13.827], [1.903, 3.441, 7.231], [9.02, 4.44, 11.015], [0.908, 4.65, 6.708], [9.975, 8.938, 16.43], [3.971, 8.442, 11.986], [0.64, 10.018, 6.725], [0.274, 8.526, 6.234], [4.538, 0.976, 7.393], [0.553, 0.991, 10.146], [1.712, 7.989, 5.596], [8.076, 1.945, 10.976], [6.254, 2.253, 18.985], [2.295, 5.858, 22.913], [4.786, 2.402, 20.614], [10.268, 2.363, 22.706], [3.477, 2.408, 19.054], [2.296, 9.358, 22.916], [2.264, 0.739, 19.385], [4.823, 5.825, 20.524], [1.558, 3.501, 17.009], [2.319, 4.118, 19.158], [7.677, 9.788, 15.23], [3.761, 9.357, 24.313], [6.426, 0.614, 23.211], [7.541, 2.365, 22.914], [5.013, 5.863, 22.729], [6.426, 7.612, 23.212], [3.635, 5.583, 18.682], [5.056, 0.611, 24.686], [0.423, 10.108, 18.667], [7.871, 4.114, 24.73], [10.32, 9.168, 20.616], [6.149, 9.414, 19.081], [6.189, 3.954, 20.991], [7.538, 9.364, 22.916], [9.92, 7.624, 19.143], [3.761, 2.357, 24.313], [9.018, 2.362, 24.294], [10.31, 7.612, 24.661], [7.87, 0.615, 24.729], [10.266, 5.861, 22.706], [3.76, 5.857, 24.311], [5.013, 9.363, 22.73], [5.424, 6.836, 16.935], [0.035, 7.19, 17.331], [2.613, 7.607, 24.729], [0.283, 1.031, 16.299], [2.613, 4.107, 24.729], [5.056, 7.609, 24.686], [1.181, 0.607, 23.194], [6.115, 7.751, 21.138], [7.56, 7.786, 19.692], [1.181, 4.107, 23.191], [0.974, 2.379, 19.26], [2.613, 0.607, 24.734], [7.367, 4.03, 19.216], [9.018, 5.861, 24.294], [3.698, 7.726, 17.898], [3.611, 0.656, 20.913], [10.311, 4.109, 24.662], [1.052, 7.608, 21.102], [10.308, 0.612, 24.662], [5.056, 4.111, 24.687], [3.918, 7.557, 20.084], [5.014, 2.364, 22.73], [1.173, 2.507, 14.397], [0.504, 5.29, 18.655], [4.699, 9.382, 20.579], [8.893, 4.463, 20.543], [2.296, 2.356, 22.915], [10.272, 6.033, 20.587], [1.18, 7.608, 23.191], [9.017, 9.362, 24.294], [10.074, 2.735, 20.57], [7.54, 5.863, 22.914], [1.001, 4.292, 21.017], [6.565, 5.915, 19.439], [7.871, 7.612, 24.728], [6.426, 4.113, 23.212], [10.266, 9.362, 22.706], [7.186, 4.763, 17.213], [0.86, 0.441, 21.02], [2.232, 5.071, 14.4], [2.862, 3.102, 12.382], [0.187, 2.456, 10.723], [7.281, 0.583, 19.363], [8.813, 7.371, 21.18], [9.956, 5.573, 13.735], [7.96, 7.36, 17.632], [8.467, 1.636, 20.364], [9.908, 5.642, 16.319], [1.737, 5.386, 11.744], [2.618, 0.898, 17.277], [3.647, 4.161, 20.815], [10.257, 3.953, 17.056], [5.261, 0.001, 14.345], [3.334, 9.544, 18.94], [7.008, 0.183, 14.132], [9.955, 10.404, 17.25], [1.107, 5.974, 13.33], [8.445, 9.649, 20.075], [6.122, 0.6, 21.028], [4.07, 8.91, 16.247], [8.36, 0.455, 17.716], [1.259, 7.506, 13.613], [7.355, 1.878, 14.448], [2.522, 3.362, 14.084], [2.106, 1.404, 15.84], [7.598, 6.682, 14.952], [2.637, 0.126, 14.825], [6.991, 6.362, 16.64]]}, "structure_after_r2SCAN": {"cell_angstrom": [10.5, 10.5, 30.0], "elements": "O Si Si Si O O O Si O O O O O O O Si O O Si Si O O Si O O Si O O Si O Si O Si O Si O O O Si O O O O O Si Si O O O Si O O O O Si O O Si O O O O O Si O Si O Si Si Si O O O O Hf O O O Hf Hf O Hf O Hf Hf O O Hf O O O O Hf O O O O Hf Hf O O O Hf O O Hf O O O O Hf O Hf Hf O O Hf Hf Hf O O O O O O O O O Hf O O Hf Hf Hf Hf O O O O Hf O O O O O O Ta O O O O O O O O Ta O O V V V O O O O O O V V O O V", "tags": "0001010110010101001110110111000101111000000100001001010101111010110001011212121111122222121211121222222211212221121212112122121111212212112221111111111111111111111111111111", "positions_angstrom": [[7.743, 0.365, 5.6], [9.655, 6.299, 8.219], [7.18, 1.645, 6.475], [8.42, 5.876, 10.937], [1.966, 5.513, 5.802], [2.74, 3.91, 9.75], [10.245, 7.582, 7.434], [2.733, 9.537, 10.325], [2.624, 8.198, 11.284], [6.762, 8.245, 5.405], [7.498, 1.3, 8.053], [8.394, 6.553, 12.423], [8.402, 5.485, 7.568], [4.047, 8.913, 13.544], [0.429, 5.288, 8.14], [9.465, 2.94, 11.515], [3.124, 0.401, 6.826], [3.268, 7.054, 7.564], [8.734, 5.859, 13.859], [3.065, 4.318, 11.26], [6.863, 5.744, 10.546], [9.973, 4.476, 5.848], [5.376, 6.141, 10.976], [5.245, 7.395, 11.971], [5.882, 6.712, 7.393], [9.004, 3.051, 14.425], [8.155, 10.235, 12.615], [7.268, 10.141, 10.155], [1.796, 0.036, 7.696], [5.55, 1.588, 6.275], [4.544, 6.226, 8.151], [4.298, 9.764, 10.87], [3.195, 3.532, 8.243], [9.218, 6.657, 9.751], [4.484, 9.655, 14.91], [9.853, 2.787, 13.071], [4.123, 2.69, 15.106], [1.057, 1.199, 8.591], [6.973, 10.341, 8.602], [4.412, 6.795, 5.266], [4.245, 4.676, 7.768], [9.366, 8.758, 5.414], [4.045, 2.17, 8.351], [4.585, 4.848, 11.513], [7.913, 9.271, 5.994], [8.308, 4.665, 6.171], [7.144, 5.593, 5.367], [2.264, 9.379, 8.742], [9.982, 3.242, 15.69], [2.872, 6.86, 5.986], [5.365, 10.351, 8.244], [4.58, 6.621, 9.672], [7.734, 9.245, 7.643], [1.874, 0.295, 10.887], [6.051, 6.814, 5.781], [9.827, 0.054, 10.438], [7.751, 3.126, 6.145], [8.372, 0.324, 11.125], [10.02, 3.355, 18.519], [2.734, 7.515, 17.576], [8.105, 4.375, 14.091], [1.903, 3.441, 7.231], [9.087, 4.423, 11.071], [0.908, 4.65, 6.708], [10.916, 9.019, 16.619], [4.101, 8.55, 11.993], [0.64, 10.018, 6.725], [0.274, 8.526, 6.234], [4.538, 0.976, 7.393], [0.627, 1.008, 10.152], [1.712, 7.989, 5.596], [8.219, 1.944, 11.185], [7.188, 2.369, 19.169], [3.26, 5.996, 23.093], [5.735, 2.535, 20.802], [11.233, 2.501, 22.886], [4.41, 2.573, 19.257], [3.261, 9.497, 23.096], [3.211, 0.875, 19.555], [5.787, 5.982, 20.71], [2.359, 3.455, 16.954], [3.253, 4.266, 19.42], [8.274, 9.663, 15.27], [4.727, 9.495, 24.493], [7.391, 0.752, 23.391], [8.506, 2.504, 23.094], [5.979, 6.002, 22.909], [7.391, 7.75, 23.392], [4.537, 5.733, 18.893], [6.022, 0.749, 24.866], [1.361, 10.211, 18.882], [8.837, 4.252, 24.91], [11.26, 9.287, 20.806], [7.106, 9.526, 19.26], [7.141, 4.084, 21.169], [8.504, 9.502, 23.096], [10.782, 7.71, 19.327], [4.727, 2.495, 24.493], [9.984, 2.501, 24.474], [11.276, 7.751, 24.841], [8.835, 0.753, 24.909], [11.232, 6.0, 22.886], [4.726, 5.996, 24.491], [5.978, 9.501, 22.91], [6.314, 7.034, 17.244], [0.866, 7.196, 17.505], [3.579, 7.745, 24.91], [1.105, 1.192, 16.587], [3.579, 4.246, 24.909], [6.022, 7.747, 24.866], [2.147, 0.746, 23.374], [7.07, 7.879, 21.31], [8.523, 7.918, 19.86], [2.147, 4.246, 23.371], [1.92, 2.527, 19.407], [3.578, 0.745, 24.914], [8.315, 4.138, 19.402], [9.984, 6.0, 24.474], [4.537, 7.86, 18.08], [4.564, 0.784, 21.078], [11.277, 4.247, 24.842], [1.991, 7.736, 21.267], [11.274, 0.75, 24.842], [6.022, 4.249, 24.867], [4.83, 7.696, 20.306], [5.98, 2.502, 22.91], [1.714, 2.432, 14.491], [1.405, 5.354, 18.777], [5.653, 9.502, 20.757], [9.858, 4.571, 20.706], [3.261, 2.494, 23.095], [11.197, 6.157, 20.764], [2.146, 7.747, 23.371], [9.982, 9.5, 24.474], [11.046, 2.838, 20.757], [8.506, 6.001, 23.094], [1.961, 4.428, 21.194], [7.54, 6.043, 19.637], [8.837, 7.75, 24.908], [7.391, 4.251, 23.392], [11.232, 9.5, 22.886], [8.037, 4.869, 17.404], [1.801, 0.602, 21.199], [2.657, 5.016, 14.361], [3.048, 3.037, 12.27], [0.28, 2.479, 10.699], [8.217, 0.704, 19.548], [9.765, 7.52, 21.39], [10.341, 5.602, 13.741], [8.924, 7.436, 17.764], [9.417, 1.794, 20.51], [10.838, 5.672, 16.377], [1.986, 5.439, 11.763], [3.568, 1.101, 17.451], [4.603, 4.31, 21.025], [11.075, 3.958, 17.085], [5.832, -0.01, 14.464], [4.302, 9.688, 19.094], [7.565, 0.135, 14.262], [10.865, 10.461, 17.469], [1.507, 5.973, 13.404], [9.384, 9.787, 20.284], [7.08, 0.73, 21.21], [4.673, 8.846, 16.255], [9.255, 0.472, 17.888], [1.742, 7.485, 13.752], [8.01, 1.795, 14.655], [2.974, 3.312, 14.008], [2.888, 1.617, 16.082], [8.223, 6.718, 15.127], [3.258, 0.26, 15.07], [7.833, 6.473, 16.857]]}, "run_times": ["melt and quench of 2 cells with the learned potential PET-MAD, 64 runs (172 atoms): 4,335 to 5,712 s each on 4 vCPUs (AMD EPYC).", "r²SCAN relaxation, 128 runs (172 atoms): 114 to 1,247 s each on 16 vCPUs (AMD EPYC, Intel Xeon).", "HSE06 single point, 4 runs (172 atoms): 740 to 2,369 s each on 16 vCPUs (AMD EPYC, Intel Xeon)."]}